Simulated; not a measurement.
{"material": "amorphous Bi₃₅Ti₂₄Al₁₀Te₃₁ oxide", "family": "optical oxide films and glasses", "design": {"base": "Bi", "second": "Ti", "second_percent": 24, "third": "Te", "third_percent": 31, "fourth": "Al", "fourth_percent": 10}, "nominal_atomic_percent": {"Al": 3.6, "Bi": 12.61, "O": 63.96, "Te": 11.17, "Ti": 8.65}, "method": "One cell of this glass, which learned potentials quenched from the melt and DFT then relaxed. One cell's values scatter about the glass's. Springs kept the hot anions from pairing. So fast a quench leaves more disorder than a real glass has, and the composition may really crystallise or unmix. VASP then calculated the cells in r²SCAN+rVV10 at one k-point, without spin. A cell counts as relaxed if no force is over 0.15 eV/Å. A learned potential proposes how the ions follow a strain or a field, and directions in which it slides are pinned. That can leave one cell's modulus a fifth too high. The moduli are Voigt's averages, an upper bound. Neighbours are counted within 1.32 times the cation's usual distance to its three nearest anions, and their means are over the cations. The mean bond length averages each kind of bond's median. The formation energy is from the elements' crystals and molecules, whose runs had their own cutoff and k-meshes, with no correction. The electrons' responses are plain r²SCAN's. ε∞ and the Born charges are from our DFT code, by perturbation theory on a 3×3×3 mesh, and the ions' part of κ from its r²SCAN+rVV10 forces at one k-point. For the charges and the ions' part, our DFT code first relaxed each cell's atoms and volume again, in r²SCAN+rVV10. ε∞, the other values and any relaxed structure shown are of the cells as VASP had relaxed them. The spectrum is VASP's, of independent electrons on a 2×2×2 mesh, with the empty bands raised by HSE06's shift. Tauc's line is fitted where α is 30,000 to 200,000 per cm, and no gap is given where it ends well below the cells' lowest transitions. The index is at 633 nm, from our DFT code's ε∞, with that spectrum's dispersion.", "check_against_measurements": {"summary": "Against measurements on dense films and bulk glasses of oxides and oxynitrides, this method's mean error, and its root-mean-square error in a change, were: density 1% low and 5% (45 cases); Young's modulus 18% low and 21% (29 cases); index 1% high and 3% (34 cases); dielectric constant κ 3% low and 37% (76 cases); Tauc gap 13% low and 23% (31 cases, and 1 with no value). Over amorphous materials of all sorts, they were 1% high and 2% for 50 bond lengths, and 1% high and 13% for 53 coordination numbers. No formation energy or thermal conductivity was compared. Those cases had ε∞, the Born charges and the forces from VASP, so the index and κ with our DFT code's haven't been compared with measurements.", "properties": {"density": {"bar": "met", "least_change_taken_as_resolved": "12%"}, "Young's modulus": {"bar": "missed, with an error in a change of 21% (23% among films), against a bar of 11% and 64% for predicting no change", "least_change_taken_as_resolved": "26%"}, "refractive index": {"bar": "missed, with an error in a change of 4.1% among films, against a bar of 3.5% and 19% for predicting no change", "least_change_taken_as_resolved": "7%"}, "dielectric constant κ": {"bar": "missed, with an error in a change of 37% (45% among films), against a bar of 15% and 90% for predicting no change", "least_change_taken_as_resolved": "57%"}, "Tauc gap": {"bar": "missed, with an error in a change of 23%, against a bar of 9% and 39% for predicting no change", "least_change_taken_as_resolved": "26%"}, "mean bond length": {"bar": "missed, with an error in a change of 2.7% among films, against a bar of 2% and 22% for predicting no change", "least_change_taken_as_resolved": "4%"}, "mean coordination number": {"bar": "missed, with an error in a change of 13% (15% among films), against a bar of 10% and 69% for predicting no change", "least_change_taken_as_resolved": "17%"}}}, "atoms_in_the_cell": {"Al": 3, "Bi": 13, "O": 64, "Te": 11, "Ti": 9}, "density_g_per_cm3": 6.316, "youngs_modulus_gpa": 59.619, "mean_coordination": 5.028, "mean_bond_length_angstrom": 2.104, "formation_energy_ev_per_atom": -1.938, "static_dielectric_constant": 22.729, "refractive_index": 2.276, "tauc_gap_ev": 3.699, "bulk_modulus_gpa": 43.095, "shear_modulus_gpa": 23.482, "electronic_dielectric_constant": 4.878, "hse06_gap_between_levels_at_gamma_ev": 3.726, "failures": [], "structure_from_the_learned_potential": {"cubic_cell_side_angstrom": 11.396, "positions_angstrom": {"Al": [[5.144, 3.894, 11.109], [5.901, 0.95, 0.601], [9.507, 10.835, 8.37]], "Bi": [[6.803, 2.096, 8.069], [4.069, 2.991, 4.684], [1.249, 10.428, 7.477], [7.145, 4.941, 5.273], [1.071, 9.8, 10.863], [6.868, 0.089, 4.043], [10.986, 2.022, 10.065], [9.868, 5.333, 7.635], [0.7, 11.327, 3.909], [2.24, 2.877, 1.82], [1.34, 5.555, 4.908], [1.814, 8.14, 2.712], [4.57, 9.905, 9.314]], "O": [[0.216, 5.562, 2.091], [4.256, 11.338, 4.366], [9.276, 4.337, 0.056], [4.65, 4.875, 9.674], [4.136, 0.48, 0.392], [7.698, 4.305, 3.117], [7.892, 9.788, 2.982], [10.72, 3.056, 7.703], [2.285, 0.805, 2.567], [10.832, 0.011, 9.392], [10.202, 6.806, 11.163], [1.196, 3.647, 5.723], [9.467, 1.875, 0.721], [5.899, 6.554, 6.197], [1.5, 1.382, 11.37], [6.065, 8.835, 4.566], [5.797, 0.031, 2.193], [5.682, 0.577, 6.842], [5.892, 2.288, 10.677], [3.243, 8.964, 10.89], [3.558, 9.995, 7.063], [8.83, 0.718, 7.33], [8.714, 1.116, 3.454], [3.788, 7.035, 4.214], [0.121, 5.459, 8.922], [8.263, 9.947, 9.179], [1.009, 8.721, 8.94], [2.446, 11.004, 9.566], [5.163, 4.565, 1.434], [0.989, 7.782, 0.658], [2.171, 6.358, 6.923], [10.104, 10.252, 4.331], [3.408, 3.211, 11.341], [8.187, 3.117, 6.737], [5.824, 7.122, 2.354], [5.699, 3.899, 7.136], [3.144, 6.523, 1.56], [8.654, 7.808, 1.916], [3.297, 9.631, 2.333], [4.343, 7.827, 8.812], [10.402, 5.202, 4.647], [10.985, 7.159, 7.067], [11.32, 1.695, 2.873], [8.116, 6.826, 4.257], [9.747, 10.161, 0.865], [0.839, 9.063, 5.539], [4.226, 2.403, 2.631], [6.961, 2.249, 1.438], [1.468, 2.121, 8.947], [2.787, 4.508, 3.578], [0.196, 1.052, 6.535], [6.051, 8.873, 10.633], [7.096, 0.005, 11.089], [2.726, 1.211, 6.498], [8.442, 5.942, 9.113], [0.452, 9.87, 2.381], [6.212, 2.333, 4.259], [8.549, 2.265, 9.62], [10.67, 7.722, 3.458], [2.269, 6.469, 9.895], [10.365, 9.874, 7.198], [5.305, 4.719, 4.101], [3.074, 3.572, 7.655], [6.92, 4.465, 10.875]], "Te": [[9.829, 2.03, 6.318], [9.624, 2.451, 2.529], [10.351, 8.726, 5.625], [9.711, 6.074, 3.081], [3.056, 1.496, 10.239], [8.321, 5.934, 10.992], [3.902, 7.157, 10.586], [0.452, 5.987, 0.223], [4.268, 4.997, 7.818], [7.762, 9.644, 10.997], [4.763, 7.916, 5.592]], "Ti": [[1.111, 6.891, 8.256], [7.942, 2.841, 11.172], [9.738, 9.394, 2.41], [3.877, 11.292, 2.421], [6.229, 3.396, 2.679], [1.497, 2.501, 7.105], [7.2, 8.021, 3.119], [4.439, 5.925, 2.622], [4.116, 0.067, 6.178]]}}, "structure_relaxed_by_dft": {"cubic_cell_side_angstrom": 11.414, "positions_angstrom": {"Al": [[5.155, 3.666, 11.042], [5.989, 0.788, 0.738], [9.475, 10.972, 8.24]], "Bi": [[6.654, 2.429, 8.135], [4.162, 2.939, 4.836], [1.352, 10.513, 7.942], [7.06, 5.025, 5.159], [0.562, 10.295, 0.247], [6.922, 0.231, 4.237], [10.886, 2.12, 10.017], [10.072, 5.303, 7.54], [0.759, 11.383, 4.182], [2.233, 2.865, 2.0], [1.223, 5.552, 5.014], [1.918, 8.051, 2.632], [4.643, 9.887, 9.517]], "O": [[0.179, 5.668, 1.987], [4.298, 11.384, 4.525], [9.25, 4.21, 11.369], [4.718, 3.883, 9.291], [4.177, 0.371, 0.51], [7.636, 4.44, 3.007], [7.978, 9.898, 3.292], [10.409, 2.98, 7.96], [2.355, 0.804, 2.675], [10.783, 0.067, 9.357], [10.088, 6.77, 11.223], [0.48, 4.114, 6.353], [9.539, 1.815, 0.776], [5.628, 6.587, 6.08], [1.459, 1.269, 0.055], [5.905, 8.827, 4.474], [5.838, 0.026, 2.381], [5.584, 0.922, 6.957], [5.976, 2.043, 10.808], [3.604, 8.733, 11.088], [3.606, 10.2, 7.344], [8.826, 0.751, 7.093], [8.81, 1.069, 3.488], [3.759, 6.992, 3.976], [0.19, 5.634, 8.936], [8.103, 10.218, 8.994], [1.241, 8.578, 8.772], [2.463, 10.85, 9.86], [5.254, 4.556, 1.254], [0.924, 7.953, 0.573], [2.496, 6.383, 6.788], [10.244, 10.307, 4.374], [3.45, 3.04, 0.037], [8.098, 3.298, 6.727], [5.876, 7.253, 2.118], [5.57, 3.998, 6.777], [3.171, 6.454, 1.452], [8.569, 8.142, 1.823], [3.376, 9.619, 2.491], [4.435, 7.884, 8.765], [10.3, 5.316, 4.468], [11.343, 7.081, 6.775], [11.372, 1.692, 2.942], [8.062, 6.951, 4.108], [9.926, 10.357, 0.979], [0.959, 9.203, 5.49], [4.298, 2.464, 2.683], [7.046, 2.172, 1.503], [1.451, 2.147, 8.864], [2.318, 3.906, 4.069], [0.12, 1.282, 6.384], [6.38, 8.594, 10.464], [7.074, 11.074, 11.353], [2.629, 1.296, 6.403], [8.513, 5.838, 9.06], [0.58, 9.975, 2.421], [6.381, 2.455, 4.273], [8.55, 1.926, 9.731], [10.613, 7.847, 3.322], [2.547, 6.272, 9.73], [10.438, 9.827, 7.301], [5.187, 4.757, 3.907], [2.993, 3.73, 7.144], [6.919, 4.266, 10.649]], "Te": [[9.742, 2.206, 6.3], [9.682, 2.425, 2.566], [10.559, 8.732, 5.731], [9.669, 6.2, 2.934], [3.096, 1.319, 10.464], [8.265, 5.783, 10.899], [4.116, 7.044, 10.474], [0.416, 6.147, 0.142], [4.238, 4.968, 7.799], [7.951, 9.544, 10.769], [4.537, 7.946, 5.434]], "Ti": [[1.373, 6.896, 8.18], [7.955, 2.681, 11.21], [9.718, 9.517, 2.578], [3.927, 11.286, 2.6], [6.219, 3.401, 2.627], [1.395, 2.592, 7.133], [7.162, 8.197, 3.083], [4.642, 6.004, 2.406], [4.074, 0.198, 6.328]]}}, "run_times": ["r²SCAN response to a field in our DFT code, 8 runs (97 to 100 atoms): 32 to 43 s each on one H100.", "r²SCAN+rVV10 relaxation in our DFT code, 4 runs (97 to 100 atoms): 219 to 537 s each on 8 vCPUs (Intel Xeon).", "r²SCAN+rVV10 force constants in our DFT code, along moves proposed by the learned potential PET-MAD-S 1.6, 4 runs (97 to 100 atoms): 151 to 431 s each on 8 vCPUs (AMD EPYC, Intel Xeon)."]}